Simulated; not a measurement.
{"formula": "PdCrPaO6", "space_group": "P-31c", "property": "electric field gradients and quadrupole couplings", "method": {"name": "r²SCAN", "program": "dft", "known_error": "In our tests on 74 crystals, none a known magnet or with a U, 83 quadrupole couplings lay typically 10% from the measured ones, but small ones can be far off, and in four salts with nearly degenerate d orbitals Fe's Mössbauer splittings were mostly 1.6 to 3 times too large."}, "notes": ["The gradients are for atoms at rest. Vzz is the tensor's principal value of largest size. A coupling is the size of eQVzz/h, for the isotope's tabulated quadrupole moment Q (Stone, IAEA, INDC(NDS)-0833, 2021).", "Spin–orbit coupling is left out, which can move the gradients at and beside Pa. In our tests it moved some heavy elements' by next to nothing, and Bi's in Bi₂Se₃ by over half.", "The gradients are those of the magnetic state, whose order, uneven filling of the orbitals or slight distortion can give a site a gradient or an asymmetry that the structure's symmetry forbids. Where it makes a site's atoms differ, the largest is given. An NQR line leaves out the hyperfine field of that order, which would split it.", "The remaining notes are on the crystal's structure and ground state.", "Few compounds of Pa have been made, so a missing competing phase is likelier than usual.", "r²SCAN can choose the wrong magnetic order, or give one to a crystal that really has none."], "caution": "The crystal's structure or ground state is in some doubt; see the notes after the results.", "values": {"sites": {"Pd": {"Vzz_1e21_V_per_m2": null}, "Cr": {"Vzz_1e21_V_per_m2": -0.42, "asymmetry": 0.75, "isotope": "53Cr", "quadrupole_coupling_size_MHz": 1.52, "highest_NQR_line_MHz": 0.831}, "Pa": {"Vzz_1e21_V_per_m2": null}, "O": {"Vzz_1e21_V_per_m2": 12.6, "asymmetry": 0.56, "Vzz_axis": "towards a neighbouring Pd", "isotope": "17O", "quadrupole_coupling_size_MHz": 7.81, "highest_NQR_line_MHz": 2.22}}}, "structure": {"cell": {"a": 5.234, "c": 8.774}, "sites": [["Pd", "2c", "1/3", "2/3", 0.25], ["Cr", "2b", 0, 0, 0], ["Pa", "2d", "2/3", "1/3", 0.25], ["O", "12i", 0.0196, 0.3313, 0.1217]], "relaxed_in": "r²SCAN", "starting_structure": "a calculated one from the Alexandria database"}, "ground_state": {"method": "r²SCAN", "program": "dft", "energy_above_hull_meV_per_atom": 189, "magnetic_order": "antiferromagnetic"}, "notes_on_the_results": {"notes": ["In 10²¹ V/m², Vzz comes out as −3.97 (asymmetry 0.04) at Pd. That isn't given as a value, since it's what is left of large parts that cancel, on which our codes have disagreed.", "In 10²¹ V/m², Vzz comes out as +36.7 (asymmetry 0.00) at Pa. That isn't given as a value, since the f shell may be partly filled, and this calculation can't be relied on for which of its orbitals are filled.", "By Löwdin's projections, O's p orbital along the axis of Vzz holds 1.43 electrons, and the two across it 1.69 each on average. These counts move charge from anions to cations, so they compare only between sites with like neighbours, and to about 0.03 electron. In our tests such counts followed large changes of a gradient, but not always those of about 10%.", "The remaining notes are on the crystal's structure and ground state.", "A non-collinear magnetic order, of which none was calculated, is likely to be lower.", "Without a U, the gap in r²SCAN of a compound with moments on an open d shell can be several times too narrow."]}, "run_times": {"this_property": ["r²SCAN single point with electric field gradients (36 atoms, 96 k-points, spin-polarised): 40 s on 16 vCPUs (Intel Xeon).", "r²SCAN single point (36 atoms, 96 k-points, spin-polarised): 46 s on 16 vCPUs (Intel Xeon).", "Together these used 23 vCPU-minutes."]}}